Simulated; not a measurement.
{"formula": "C4H10N4O2", "space_group": "C2/c", "property": "relaxed structure and formation energy", "method": {"name": "r²SCAN+rVV10", "program": "dft", "known_error": "On molecular and organic crystals with hydrogen in our tests, none with a Hubbard U, it put 14 formation energies 0.1 eV per atom below their measured enthalpies, and made volumes 5% too small, on average. Its competing phases and elements may have used any of our builds. Put on one zero, their energies agreed within 0.13 meV per atom in nine of ten, but about one magnetic run in fifty ended in another state."}, "notes": ["The hull is built from a list of measured and predicted phases of these elements, in the same method. Most of those were relaxed by a learned potential and then loosely by DFT, which in a few left the potential's cell as it was.", "The formation energy leaves out zero-point energy, which matters with so much hydrogen.", "The cohesive energy is relative to free atoms, and not to free molecules.", "An organic compound can lie far above the hull and still keep, since its bonds change only over high barriers.", "The groups are judged by their atoms' distances, and leave out bonds to metals.", "A label such as C1 counts that element's sites, in the structure's order.", "The formation energy is relative to graphite, H₂ molecules, O₂ molecules and N₂ molecules.", "In a crystal of molecules, the gap in r²SCAN+rVV10 was typically 35 to 45% narrower than by G₀W₀ in our tests."], "structure": {"cell": {"a": 5.602, "b": 10.024, "c": 11.788, "beta": 90.81}, "sites": [["C", "8f", 0.0473, 0.079, 0.1891], ["C", "8f", 0.2738, 0.0623, 0.9026], ["H", "8f", -0.0242, 0.1651, 0.1431], ["H", "8f", 0.1303, 0.3874, 0.1653], ["H", "8f", 0.1481, 0.4648, 0.5813], ["H", "8f", 0.2418, 0.0831, 0.1893], ["H", "8f", 0.2831, 0.1256, 0.9775], ["O", "8f", 0.0488, 0.2491, 0.5991], ["N", "8f", 0.0259, 0.0418, 0.8694], ["N", "8f", 0.1282, 0.1407, 0.6328]], "relaxed_in": "r²SCAN+rVV10", "before_relaxation": {"source": "a measured one from the Crystallography Open Database", "space_group": "C2/c", "cell": {"a": 5.794, "b": 10.008, "c": 13.333, "beta": 97.71}, "sites": [["C", "8f", 0.0518, 0.0716, 0.2008], ["C", "8f", 0.2494, 0.0593, 0.9135], ["H", "8f", 0.0021, 0.1515, 0.1627], ["H", "8f", 0.157, 0.3901, 0.127], ["H", "8f", 0.1824, 0.4726, 0.573], ["H", "8f", 0.2203, 0.0738, 0.2156], ["H", "8f", 0.242, 0.1051, 0.9762], ["O", "8f", 0.0595, 0.2442, 0.6036], ["N", "8f", 0.0177, 0.0446, 0.8598], ["N", "8f", 0.1353, 0.1434, 0.6478]]}}, "values": {"formation_energy_eV_per_atom": -0.102, "energy_above_hull_meV_per_atom": 402, "cohesive_energy_eV_per_atom": 4.06, "band_gap_eV": 3.17, "gap_is_direct": false, "least_direct_gap_eV": 3.21, "density_g_per_cm3": 1.47, "volume_Å3_per_atom": 8.27, "magnetic_order": "none", "covalent_groups_of_non_metals_per_formula_unit": {"C4H10N4O2": 1}, "dimensions_of_bonding": 0, "is_polar": false, "nearest_neighbours_Å": {"C–H": 1.09, "O–N": 1.24, "N–N": 1.31}, "neighbours": {"C1": "2 H at 1.09 Å (109° apart), 1 N at 1.45 Å and 1 C at 1.54 Å (N–C–C 110°)", "C2": "3 H at 1.09 Å and 1 N at 1.45 Å", "H1, H2, H3, H4 and H5": "1 C at 1.09 Å", "O": "1 N at 1.24 Å", "N1": "1 N at 1.31 Å and 2 C at 1.45 Å", "N2": "1 O at 1.24 Å and 1 N at 1.31 Å (O–N–N 115°)"}, "lowest_mixture_of_other_formulas": [{"formula": "NH4CH2O2N", "space_group": "Ibam", "share_of_atoms": 0.55, "formation_energy_eV_per_atom": -0.731, "structure_is_from": "the Materials Project"}, {"formula": "NH3", "space_group": "P2_13", "share_of_atoms": 0.2, "formation_energy_eV_per_atom": -0.365, "structure_is_from": "the Materials Project"}, {"formula": "C3H6N6", "space_group": "P2_1/c", "share_of_atoms": 0.125, "formation_energy_eV_per_atom": -0.23}, {"formula": "C", "share_of_atoms": 0.125}], "energy_above_that_mixture_meV_per_atom": 402}, "measured": ["Measured at an unlisted temperature: a = 5.794 Å, b = 10.008 Å, c = 13.333 Å and β = 97.71° (Sarma and Mondal, Dalton transactions, 2012; COD 7018119). The relaxed volume is 13.6% smaller. In the measured cell, the relaxed fractional coordinates put every atom but H within 0.22 Å of its measured place, and every H within 0.56 Å. A measured place of H is often rough, above all where it was found with X-rays, which hardly see H and put it too near the atom that it is bonded to.", "Measured: volume 9.58 Å³/atom (296 K, diffraction)."], "notes_on_the_results": {"notes": ["DFT reaches this structure both by itself and after a learned potential has taken the relaxation's first steps. No distortion of lower symmetry was looked for, except any that an order of spins or orbitals brings, so the crystal may be unstable against one.", "Its volume ends 14% smaller and its cell's c ends 12% shorter than in the measured structure from which it began. The calculation leaves out thermal and zero-point expansion.", "The strongest bonds, judged by their lengths, form separate C₄H₁₀O₂N₄ groups, and the shortest contact between those is H–O at 2.24 Å. Between atoms other than H it is N–N at 3.21 Å.", "Another structure of this formula, a measured one (COD 4503129) in space group P-1, made of separate CH₄ON₂ and C₃H₆ON₂ groups, lies 334 meV per atom below the crystal. That structure has a formation energy of −0.436 eV per atom and 8.1 Å³ per atom, and is listed with 40 atoms in its primitive cell. On its own mesh of k-points, that structure's gap is 5.3 eV in r²SCAN+rVV10.", "No moments survive from a start with parallel spins.", "The band gap is indirect, from Γ to a point near k = (0.33, 0.75, 0.08). The least direct gap lies at a point near k = (0.22, 0.65, 0.08). Here k is in the reciprocal axes of the conventional cell."]}, "run_times": {"relaxation_and_ground_state": ["The learned potential PET-MAD, first guess at the structure, which DFT may not use (40 atoms): 20 s on 4 vCPUs (AMD EPYC).", "r²SCAN+rVV10 single point, 2 runs (40 atoms, spin-polarised): 8 s (30 k-points) and 8 s (32 k-points) on 16 vCPUs (AMD EPYC).", "r²SCAN+rVV10 relaxation, 5 runs (40 atoms): from 7 s (30 k-points, 2 steps) to 24 s (30 k-points, 16 steps) on 16 vCPUs (AMD EPYC), summing to 71 s.", "r²SCAN+rVV10 single point with band energies, 2 runs (40 atoms, 30 k-points): 11 s (bands at 66 k-points) and 11 s (bands at 83 k-points) on 16 vCPUs (AMD EPYC).", "Together these used 30 vCPU-minutes."]}}